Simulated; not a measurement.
{"formula": "ZnPo", "space_group": "P6_3mc", "property": "refractive index and optical absorption", "method": {"name": "r²SCAN+rVV10 by independent particles, moved to HSE06's gap, without excitons, local fields, phonons or spin–orbit coupling", "program": "dft", "known_error": "In our test on PbTe, whose gap spin–orbit coupling nearly closes, this method falsely made it a solar cell of 28% efficiency."}, "notes": ["The onsets share the error of HSE06's gap. We have no test against measurement on compounds of Po or At, and in our tests on 56 of Tl, Pb or Bi, HSE06 without spin–orbit coupling missed the measured gap by 0.5 eV on average, and was usually too wide.", "The remaining notes are on the crystal's structure and ground state.", "Nearly all the compounds of Po from which the hull is built are copies of like elements' compounds, so a missing competing phase is likelier than usual.", "Without spin–orbit coupling, the gap in r²SCAN+rVV10 of a compound of Pb, Bi or Po can be far wider than the real one, as it is in PbTe and Bi₂Te₃.", "With spin–orbit coupling a gap in r²SCAN+rVV10 is usually too narrow, so it needn't be nearer the real one than the gap without."], "caution": "Some of these results are doubtful; see the notes after them.", "structure": {"cell": {"a": 4.433, "c": 7.305}, "sites": [["Zn", "2b", "1/3", "2/3", 0], ["Po", "2b", "1/3", "2/3", 0.3734]], "relaxed_in": "r²SCAN+rVV10", "starting_structure": "a guess, made by putting other elements into another crystal's structure, with its cell estimated from like compounds, by learned potentials and a fit to DFT's volumes"}, "values": {"refractive_index_at_long_wavelengths": 3.23, "electronic_permittivity": 10.5, "refractive_index_at_589_nm": 3.41, "refractive_index_at_589_nm_by_polarisation": {"across c": 3.42, "along c": 3.39}, "birefringence_at_long_wavelengths": 0.033, "birefringence_at_589_nm": 0.025, "abbe_number": null, "onset_of_direct_absorption_at_1_per_μm_eV": 0.63, "onset_above_band_gap_eV": 0.09, "onset_of_direct_absorption_at_10_per_μm_eV": 2.46, "direct_absorption_at_589_nm_per_μm": 7.5, "efficiency_of_an_ideal_solar_cell_0.5_μm_thick_by_direct_absorption_percent": 15.4}, "ground_state": {"method": "r²SCAN+rVV10", "program": "dft", "energy_above_hull_meV_per_atom": 7, "magnetic_order": "none"}, "notes_on_the_results": {"notes": ["Spin–orbit coupling takes much of HSE06's gap, so this spectrum, which lacks it, may be far from the real one.", "Every transition is moved up by 0.35 eV, which makes the least direct gap 0.54 eV, as in HSE06. That is also its band gap.", "The transition across r²SCAN+rVV10's least direct gap, at Γ, is allowed: its Kane energy 2|p|²/m is 9.82 eV, as a mean over polarisations (15 across c and 0.00 along c). That is summed over the 2 transitions within about 0.03 eV of the lowest. Another strong transition lies only 0.14 eV higher, and isn't counted.", "Some polarisation reaches 1 per μm at 0.58 eV, and at 0.73 eV all of them do, a spread of 0.15 eV. By axis, it is first reached at 0.58 eV across c and 0.73 eV along c.", "Up to 8 eV, the mean ε₂, smoothed by 0.1 eV, has peaks of 18 at 4.0 eV and 13 at 5.7 eV.", "Light of 589 nm lies above the direct gap, so the index there is the real part of a complex one, which we haven't tested and which can change fast with the wavelength. The mean index rises by 0.4976 from 656 to 486 nm, for an Abbe number of 4.8, which doesn't count, since the crystal absorbs at or near those wavelengths.", "Sunlight (AM1.5G) offers 65.4 mA/cm² above the band gap of 0.54 eV, of which a film 500 nm thick on a mirror, with no reflection at its front, absorbs 60.7. With only the radiative loss of a perfect absorber with that gap, a film's efficiency would be 15.4%. That is as uncertain as the absorption near the edge.", "The shift exceeds the gap that it corrects, so the strength of the absorption near the edge is uncertain. If p, d or f levels of Po form a band edge, spin–orbit coupling mixes them, which can shrink the spread between polarisations.", "Spin–orbit coupling, which is left out, leaves little or no band gap, and may move the onsets too. The absorption at 589 nm could then be much stronger. A solar cell's efficiency could be far from this one.", "The remaining notes are on the crystal's structure and ground state.", "The crystal lies 7 meV per atom above another structure of this formula, a measured one (COD 1523089) in space group F-43m."]}, "run_times": {"this_property": ["HSE06 single point (4 atoms, 144 k-points): 11 s on 16 vCPUs (Intel Xeon).", "HSE06 single point with band energies (4 atoms, 144 k-points, bands at 3 k-points): 27 s on 16 vCPUs (Intel Xeon).", "r²SCAN+rVV10 single point with independent-particle optics, 2 runs (4 atoms, 320 k-points): 22 s (1 k-point for the optics, 7 empty bands) and 5.3 min (23 empty bands, k·p interpolation between the k-points) on 4 vCPUs (Intel Xeon).", "Together these used 33 vCPU-minutes."]}}